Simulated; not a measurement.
{"formula": "ZnGa8Al6", "space_group": "P-3", "property": "Bader charges", "method": {"name": "r²SCAN, with Bader's analysis of the density", "program": "our DFT code", "known_error": "In our tests on over 100 crystals, our DFT code's and VASP's mean charges of an element differed by 0.01 e in the median, and by about 0.3 e at most, in perchlorates, where our DFT code's match a calculation with all the electrons."}, "notes": ["Sites are numbered by element in the order of the structure's list, and are given only where an element's atoms differ by 0.05 e or more.", "A Bader charge is not an oxidation state: in a salt it's usually smaller, and in an alloy it also counts how the atoms share the space.", "Our own script averages the atoms' charges, and gives any maximum of the density on a bond between two like atoms of a non-metal or metalloid to those atoms.", "Electrons between the atoms, as in an electride, count as an atom's unless the density has a maximum there."], "structure": {"cell": {"a": 7.002, "c": 6.37}, "sites": [["Zn", "1a", 0, 0, 0], ["Ga", "2d", "1/3", "2/3", 0.0946], ["Ga", "6g", 0.0253, 0.3454, 0.3965], ["Al", "6g", 0.047, 0.3611, 0.8261]], "relaxed_in": "r²SCAN", "starting_structure": "a calculated one from the Alexandria database"}, "values": {"mean_charges_e": {"Zn": -1.02, "Ga": -0.66, "Al": 1.06}, "charges_of_unlike_sites_e": {"Ga1": -1.33, "Ga2": -0.44}, "mean_basin_volumes_Å3": {"Zn": 22.1, "Ga": 21.7, "Al": 12.4}}, "ground_state": {"method": "r²SCAN", "program": "our DFT code", "energy_above_hull_meV_per_atom": 126, "magnetic_order": "none"}, "run_times": {"this_property": ["Our DFT code, r²SCAN single point with Bader charges (15 atoms, 392 k-points): 15 s on 16 vCPUs (AMD EPYC)."]}}